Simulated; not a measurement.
{"formula": "Au2GeTe", "space_group": "R-3m", "property": "plasma frequency and Fermi velocity", "method": {"name": "r²SCAN", "program": "The DFT code and BoltzTraP2 26.3.1", "known_error": "In our tests on 28 metals, its plasma frequencies missed the measured ones by 13% in the median and were mostly too high, most of all in the magnets Fe and FeSn, at 1.7 and 2.6 times the measured."}, "notes": ["BoltzTraP2 interpolated the bands from 5538 irreducible k-points. The sums over the Fermi surface are at 300 K, without spin–orbit coupling. The plasma frequency is Drude's, unscreened. All electrons are taken to have one mean free path λ, which isn't calculated. Correlations that make electrons heavier are left out."], "structure": {"cell": {"a": 4.045, "c": 18.197}, "sites": [["Au", "6c", 0, 0, 0.2609], ["Ge", "3a", 0, 0, 0], ["Te", "3b", 0, 0, 0.5]], "relaxed_in": "r²SCAN", "starting_structure": "a calculated one from the Alexandria database"}, "values": {"plasma_frequency_eV": 7.47, "rms_fermi_velocity_1e5_m_per_s": 10.1, "resistivity_times_mean_free_path_1e-16_ohm_m2": 9.93, "lowest_plasma_frequency_eV": 7.23, "highest_plasma_frequency_eV": 7.59, "resistivity_times_mean_free_path_along_best_axis_1e-16_ohm_m2": 9.72, "resistivity_times_mean_free_path_along_worst_axis_1e-16_ohm_m2": 10.4}, "ground_state": {"method": "r²SCAN", "program": "dft", "energy_above_hull_meV_per_atom": 136, "magnetic_order": "none"}, "notes_on_the_results": {"notes": ["The plasma frequency is 7.59 eV in the ab plane and 7.23 along c, with a root mean square of 7.47. On their own k-mesh, these sums have 0.45 states per eV and atom at the Fermi level.", "The resistivity times λ is 9.72 × 10⁻¹⁶ Ω m² in the ab plane and 10.4 along c, with a harmonic mean of 9.93."]}, "run_times": {"this_property": ["r²SCAN single point with band energies, 6 runs (4 atoms, 500 k-points): from 12 s (bands at 98 k-points) to 28 s (bands at 320 k-points) on 4 vCPUs (Intel Xeon), summing to 1.8 min.", "r²SCAN single point with band energies, 5 runs (4 atoms, 500 k-points): from 8 s (bands at 663 k-points) to 20 s (bands at 1,846 k-points) on 16 vCPUs, summing to 67 s.", "BoltzTraP2, band interpolation and Boltzmann transport, 4 runs (4 atoms, 5 bands): from 10 s (98 irreducible k-points) to 27 s (1,794 irreducible k-points) on 4 vCPUs (AMD EPYC), summing to 57 s.", "BoltzTraP2, band interpolation and Boltzmann transport (4 atoms, 5 bands, 5,538 irreducible k-points): 2.2 min on 32 vCPUs (Intel Xeon).", "Together these used 1.7 vCPU-hours."]}}